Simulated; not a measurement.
{"formula": "Ag3WO3F3", "space_group": "R3", "property": "electronic permittivity and Born charges", "method": {"name": "HSE06 perturbation theory, with the ions held, on the structure from r²SCAN", "program": "dft", "known_error": "In our tests of HSE06 on 19 crystals without moments, the electronic permittivity was typically 2% from the measured one, and at worst 35% too low."}, "notes": ["The indices and the reflectance, at normal incidence, hold well below the gap and above the vibrations, and the polarisability is by Clausius and Mossotti's relation. A single permittivity is a mean over directions, and the single index and the reflectance follow from the mean electronic permittivity. The principal indices are listed lowest first, and the birefringence is their spread.", "Tensors have x along a and y in the plane of a and b, and a Born tensor is that of the atom at its site's listed position, with a row for each direction of the field. An element's sites are numbered in the structure's order.", "The structure's stability wasn't tested in HSE06.", "The values leave out spin–orbit coupling.", "The remaining notes are on the crystal's structure and ground state.", "r²SCAN puts Cu's and Ag's filled d levels too high, so such a compound's gap is typically 0.8 to 1.5 eV too narrow, and can close."], "caution": "The crystal's structure or ground state is in some doubt; see the notes after the results.", "values": {"electronic_permittivity": 3.59, "refractive_index": 1.9, "principal_refractive_indices": [1.786, 1.948, 1.948], "birefringence": 0.162, "reflectance_below_the_gap": 0.096, "electronic_polarisability_Å3_per_formula_unit": 15.5, "electronic_permittivity_tensor": [[3.8, 0, 0], [0, 3.8, 0], [0, 0, 3.19]], "born_charges_e": [{"site": "Ag1", "mean": 1.45, "tensor": [[1.55, 0.03, 0], [-0.03, 1.55, 0], [0, 0, 1.24]]}, {"site": "Ag2", "mean": 1.45, "tensor": [[1.59, -0.19, 0], [0.19, 1.59, 0], [0, 0, 1.18]]}, {"site": "Ag3", "mean": 1.37, "tensor": [[1.47, 0.21, 0], [-0.21, 1.47, 0], [0, 0, 1.17]]}, {"site": "W", "mean": 5.71, "tensor": [[6.27, -0.06, 0], [0.06, 6.27, 0], [0, 0, 4.59]]}, {"site": "O", "mean": -1.93, "tensor": [[-1.55, 0.91, 0.41], [0.89, -3.06, -0.85], [0.22, -0.53, -1.18]]}, {"site": "F", "mean": -1.4, "tensor": [[-1.71, -0.05, -0.69], [-0.02, -0.94, 0.11], [-0.65, 0.15, -1.54]]}]}, "structure": {"cell": {"a": 5.949, "c": 13.728}, "sites": [["Ag", "3a", 0, 0, 0], ["Ag", "3a", 0, 0, 0.2253], ["Ag", "3a", 0, 0, 0.4865], ["W", "3a", 0, 0, 0.7554], ["O", "9b", 0.0261, 0.2817, 0.8123], ["F", "9b", 0.0957, 0.6925, 0.3183]], "relaxed_in": "r²SCAN", "starting_structure": "a calculated one, made by putting other elements into a structure from the Materials Project or the Crystallography Open Database and relaxing it with the learned potential PET-OMat"}, "ground_state": {"method": "r²SCAN", "program": "dft", "energy_above_hull_meV_per_atom": 0, "magnetic_order": "none"}, "notes_on_the_results": {"notes": ["The remaining notes are on the crystal's structure and ground state.", "The crystal's relaxation moved far from the starting structure."]}, "run_times": {"this_property": ["HSE06 single point (10 atoms, 3×3×3 k-mesh): 10 s on 16 vCPUs (AMD EPYC).", "HSE06 DFPT permittivity and Born charges with their ground state (10 atoms, 3×3×3 k-mesh, further k-points of its own for the field's response): 28 s on 16 vCPUs (AMD EPYC).", "Together these used 10 vCPU-minutes."]}}